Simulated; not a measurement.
{"formula": "NaLuS2", "space_group": "R-3m", "property": "relaxed structure and ground state", "method": {"name": "RPBE", "program": "dft", "in_general": "The crystal is relaxed with density functional theory in a plane-wave PAW code, using RPBE, a GGA functional, with spin. DFT starts from a learned potential's guess (PET-MAD or PET-OMat) where that lies near the starting structure, and from the starting structure too where the guess goes far. A few collinear magnetic orders are tried wherever a moment survives, and the relaxation keeps the starting symmetry unless such an order lowers it. All this is at 0 K, for perfectly ordered crystals, without zero-point energy, spin–orbit coupling, a Hubbard U or long-range dispersion forces."}, "structure": {"cell": {"a": 3.952, "c": 20.388}, "sites": [["Na", "3a", 0, 0, 0], ["Lu", "3b", 0, 0, 0.5], ["S", "6c", 0, 0, 0.2401]], "relaxed_in": "RPBE", "starting_structure": "a measured one from the Crystallography Open Database", "before_relaxation": {"space_group": "R-3m", "cell": {"a": 3.891, "c": 19.85}, "sites": [["Na", "3a", 0, 0, 0], ["Lu", "3b", 0, 0, 0.5], ["S", "6c", 0, 0, 0.2415]]}}, "values": {"volume_Å3_per_atom": 22.98, "density_g_per_cm3": 4.74, "formation_energy_eV_per_atom": -1.769, "band_gap_eV": 2.52, "least_direct_gap_eV": 3.42, "magnetic_order": "none"}, "measured": ["Measured at 300 K: a = 3.891 Å and c = 19.850 Å (Fábry et al., Acta Crystallographica C, 2014; COD 2019541). The relaxed volume is 6.0% larger. In the measured cell, the relaxed fractional coordinates put every atom within 0.03 Å of its measured place."], "notes_on_the_results": {"notes": ["Relaxed NaLuS₂: space group R-3m, 4 atoms in the primitive cell, 22.98 Å³ per atom, 4.74 g/cm³", "Neighbours: Na has 6 S at 2.97 Å [NaS₆ octahedron, angles 83 to 97°]. Lu has 6 S at 2.73 Å [LuS₆ octahedron]. S has 3 Lu at 2.73 Å and 3 Na at 2.97 Å. The shortest Na–Na distance is 3.95 Å and Lu–Lu 3.95 Å.", "Formation energy: −1.769 eV per atom, from bcc Na (space group Im-3m), hcp Lu (space group P6_3/mmc) and orthorhombic S₈ (space group Fddd).", "Magnetism: no moments survive from a start with parallel spins.", "Band gap (RPBE): 2.52 eV, indirect, from Γ to the zone-boundary point k = (0, 0.5, 1). The least direct gap is 3.42 eV, at the zone-boundary point k = (0, 0.5, 1). Here k is in the reciprocal axes of the conventional cell."]}, "run_times": {"this_calculation": ["RPBE single point, 2 runs (4 atoms): 3 s (108 k-points, spin-polarised) and 4 s (500 k-points) on 4 vCPUs (AMD EPYC).", "RPBE relaxation (4 atoms, 108 k-points, 5 steps): 3 s on 4 vCPUs (AMD EPYC).", "RPBE single point with band energies, 2 runs (4 atoms, 108 k-points): 3 s (bands at 80 k-points) and 3 s (bands at 38 k-points) on 4 vCPUs (AMD EPYC).", "Together these used 64 vCPU-seconds."]}}